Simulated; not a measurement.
{"formula": "C9H16CuN2O7", "space_group": "P-1", "property": "electric field gradients and quadrupole couplings", "method": {"name": "r²SCAN+rVV10", "program": "dft", "known_error": "In our tests on 74 crystals, none a known magnet or with a U, 83 quadrupole couplings lay typically 10% from the measured ones, but small ones can be far off, and in four salts with nearly degenerate d orbitals Fe's Mössbauer splittings were mostly 1.6 to 3 times too large."}, "notes": ["The gradients are for atoms at rest. Vzz is the tensor's principal value of largest size. A coupling is the size of eQVzz/h, for the isotope's tabulated quadrupole moment Q (Stone, IAEA, INDC(NDS)-0833, 2021). A site's number counts its element's sites in the structure's order.", "The gradients are those of the magnetic state, whose order, uneven filling of the orbitals or slight distortion can give a site a gradient or an asymmetry that the structure's symmetry forbids. Where it makes a site's atoms differ, the largest is given. An NQR line leaves out the hyperfine field of that order, which would split it.", "Our tests had no ²H, and no ¹⁴N in a molecule. Where water or a CH₃, NH₃ or NH₄ group turns, a measured coupling is an average, and can be far smaller.", "The remaining notes are on the crystal's structure and ground state.", "r²SCAN binds monovalent Cu in oxides too weakly against divalent Cu and the metal, by about 0.1 eV for each Cu atom in our test against measurement. So it makes Cu₂O unstable against CuO and Cu, though the real one is stable.", "Without a U, the gap in r²SCAN+rVV10 of a compound with moments on an open d shell can be several times too narrow.", "r²SCAN+rVV10 can choose the wrong magnetic order, or give one to a crystal that really has none."], "caution": "Some of these results are doubtful; see the notes after them.", "values": {"sites": {"N1": {"Vzz_1e21_V_per_m2": -5.52, "asymmetry": 0.06, "isotope": "14N", "quadrupole_coupling_size_MHz": 2.73, "highest_NQR_line_MHz": 2.09}, "N2": {"Vzz_1e21_V_per_m2": -5.6, "asymmetry": 0.61, "isotope": "14N", "quadrupole_coupling_size_MHz": 2.77, "highest_NQR_line_MHz": 2.5}, "H1": {"Vzz_1e21_V_per_m2": 3.6, "asymmetry": 0.11, "isotope": "2H", "quadrupole_coupling_size_MHz": 0.249, "highest_NQR_line_MHz": 0.194}, "H2": {"Vzz_1e21_V_per_m2": 2.76, "asymmetry": 0.05, "isotope": "2H", "quadrupole_coupling_size_MHz": 0.191, "highest_NQR_line_MHz": 0.145}, "H3": {"Vzz_1e21_V_per_m2": 2.82, "asymmetry": 0.05, "isotope": "2H", "quadrupole_coupling_size_MHz": 0.195, "highest_NQR_line_MHz": 0.149}, "H4": {"Vzz_1e21_V_per_m2": 3.17, "asymmetry": 0.13, "isotope": "2H", "quadrupole_coupling_size_MHz": 0.219, "highest_NQR_line_MHz": 0.171}, "H5": {"Vzz_1e21_V_per_m2": 3.24, "asymmetry": 0.1, "isotope": "2H", "quadrupole_coupling_size_MHz": 0.224, "highest_NQR_line_MHz": 0.173}, "H6": {"Vzz_1e21_V_per_m2": 2.8, "asymmetry": 0.17, "isotope": "2H", "quadrupole_coupling_size_MHz": 0.194, "highest_NQR_line_MHz": 0.153}, "H7": {"Vzz_1e21_V_per_m2": 2.64, "asymmetry": 0.06, "isotope": "2H", "quadrupole_coupling_size_MHz": 0.182, "highest_NQR_line_MHz": 0.14}, "H8": {"Vzz_1e21_V_per_m2": 3.05, "asymmetry": 0.08, "isotope": "2H", "quadrupole_coupling_size_MHz": 0.211, "highest_NQR_line_MHz": 0.163}, "H9": {"Vzz_1e21_V_per_m2": 3.68, "asymmetry": 0.12, "isotope": "2H", "quadrupole_coupling_size_MHz": 0.254, "highest_NQR_line_MHz": 0.198}, "H10": {"Vzz_1e21_V_per_m2": 2.75, "asymmetry": 0.04, "isotope": "2H", "quadrupole_coupling_size_MHz": 0.19, "highest_NQR_line_MHz": 0.144}, "H11": {"Vzz_1e21_V_per_m2": 3.64, "asymmetry": 0.13, "isotope": "2H", "quadrupole_coupling_size_MHz": 0.252, "highest_NQR_line_MHz": 0.197}, "H12": {"Vzz_1e21_V_per_m2": 3.55, "asymmetry": 0.14, "isotope": "2H", "quadrupole_coupling_size_MHz": 0.245, "highest_NQR_line_MHz": 0.192}, "H13": {"Vzz_1e21_V_per_m2": 2.66, "asymmetry": 0.07, "isotope": "2H", "quadrupole_coupling_size_MHz": 0.184, "highest_NQR_line_MHz": 0.141}, "H14": {"Vzz_1e21_V_per_m2": 2.78, "asymmetry": 0.07, "isotope": "2H", "quadrupole_coupling_size_MHz": 0.192, "highest_NQR_line_MHz": 0.147}, "H15": {"Vzz_1e21_V_per_m2": 2.78, "asymmetry": 0.03, "isotope": "2H", "quadrupole_coupling_size_MHz": 0.192, "highest_NQR_line_MHz": 0.146}, "H16": {"Vzz_1e21_V_per_m2": 2.69, "asymmetry": 0.01, "isotope": "2H", "quadrupole_coupling_size_MHz": 0.186, "highest_NQR_line_MHz": 0.14}, "Cu": {"Vzz_1e21_V_per_m2": -11.9, "asymmetry": 0.16, "Vzz_axis": "at 80° to its shortest bond (to O)", "isotope": "63Cu", "quadrupole_coupling_size_MHz": 63.1, "highest_NQR_line_MHz": 31.7}, "C1": {"Vzz_1e21_V_per_m2": 3.01, "asymmetry": 0.99}, "C2": {"Vzz_1e21_V_per_m2": 3.22, "asymmetry": 0.18}, "C3": {"Vzz_1e21_V_per_m2": 2.77, "asymmetry": 0.9}, "C4": {"Vzz_1e21_V_per_m2": 3.99, "asymmetry": 0.04}, "C5": {"Vzz_1e21_V_per_m2": 2.63, "asymmetry": 0.43}, "C6": {"Vzz_1e21_V_per_m2": 3.74, "asymmetry": 0.37}, "C7": {"Vzz_1e21_V_per_m2": 2.82, "asymmetry": 0.14}, "C8": {"Vzz_1e21_V_per_m2": 3.76, "asymmetry": 0.34}, "C9": {"Vzz_1e21_V_per_m2": -0.86, "asymmetry": 0.46}, "O1": {"Vzz_1e21_V_per_m2": -12.8, "asymmetry": 0.84, "isotope": "17O", "quadrupole_coupling_size_MHz": 7.89, "highest_NQR_line_MHz": 2.14}, "O2": {"Vzz_1e21_V_per_m2": 10.4, "asymmetry": 0.72, "isotope": "17O", "quadrupole_coupling_size_MHz": 6.44, "highest_NQR_line_MHz": 1.78}, "O3": {"Vzz_1e21_V_per_m2": 10.1, "asymmetry": 0.91, "isotope": "17O", "quadrupole_coupling_size_MHz": 6.27, "highest_NQR_line_MHz": 1.68}, "O4": {"Vzz_1e21_V_per_m2": -12.3, "asymmetry": 0.81, "isotope": "17O", "quadrupole_coupling_size_MHz": 7.6, "highest_NQR_line_MHz": 2.07}, "O5": {"Vzz_1e21_V_per_m2": -13.6, "asymmetry": 0.79, "isotope": "17O", "quadrupole_coupling_size_MHz": 8.41, "highest_NQR_line_MHz": 2.3}, "O6": {"Vzz_1e21_V_per_m2": -13.1, "asymmetry": 0.42, "isotope": "17O", "quadrupole_coupling_size_MHz": 8.14, "highest_NQR_line_MHz": 2.36}, "O7": {"Vzz_1e21_V_per_m2": -13.9, "asymmetry": 0.42, "isotope": "17O", "quadrupole_coupling_size_MHz": 8.58, "highest_NQR_line_MHz": 2.49}}}, "structure": {"cell": {"a": 7.668, "b": 8.63, "c": 10.33, "alpha": 74.62, "beta": 70.39, "gamma": 79.61}, "sites": [["N", "2i", 0.0623, 0.4355, 0.2521], ["N", "2i", 0.1832, 0.1701, 0.4092], ["H", "2i", 0.013, 0.086, 0.7535], ["H", "2i", 0.0357, 0.7693, 0.001], ["H", "2i", 0.1156, 0.3555, 0.7465], ["H", "2i", 0.1645, 0.032, 0.8348], ["H", "2i", 0.1759, 0.0521, 0.4617], ["H", "2i", 0.1766, 0.8856, 0.6746], ["H", "2i", 0.1892, 0.0991, 0.2285], ["H", "2i", 0.2765, 0.2151, 0.4378], ["H", "2i", 0.2678, 0.002, 1.0149], ["H", "2i", 0.3171, 0.6148, 0.8645], ["H", "2i", 0.3357, 0.7615, 0.609], ["H", "2i", 0.4122, 0.1067, 0.8999], ["H", "2i", 0.4061, 0.1484, 0.221], ["H", "2i", 0.4238, 0.3404, 0.9853], ["H", "2i", 0.4313, 0.3625, 0.7552], ["H", "2i", 0.4701, 0.709, 0.402], ["Cu", "2i", 0.0471, 0.6761, 0.5492], ["C", "2i", 0.0033, 0.5826, 0.1885], ["C", "2i", 0.0897, 0.6512, 0.0489], ["C", "2i", 0.2089, 0.3498, 0.1792], ["C", "2i", 0.244, 0.5647, 0.9738], ["C", "2i", 0.2558, 0.1823, 0.2559], ["C", "2i", 0.2982, 0.7693, 0.2696], ["C", "2i", 0.3043, 0.4121, 0.0398], ["C", "2i", 0.3716, 0.491, 0.4095], ["C", "2i", 0.4405, 0.6534, 0.3289], ["O", "2i", 0.0848, 0.9927, 0.7954], ["O", "2i", 0.1299, 0.7844, 0.3484], ["O", "2i", 0.2203, 0.4872, 0.511], ["O", "2i", 0.2257, 0.831, 0.594], ["O", "2i", 0.2829, 0.0838, 0.9274], ["O", "2i", 0.352, 0.8475, 0.1458], ["O", "2i", 0.4641, 0.366, 0.3745]], "relaxed_in": "r²SCAN+rVV10", "starting_structure": "a measured one from the Crystallography Open Database"}, "ground_state": {"method": "r²SCAN+rVV10", "program": "dft", "energy_above_hull_meV_per_atom": 135, "magnetic_order": "ferromagnetic", "kind_of_order_is_decided_in_this_method": false}, "notes_on_the_results": {"notes": ["By Löwdin's projections, Cu's d orbitals hold 9.31 electrons, and dxy + dx²−y² − (dxz + dyz)/2 − dz² is −0.59, with z along the axis of Vzz. These counts move charge from anions to cations, so they compare only between sites with like neighbours, and to about 0.03 electron. A positive imbalance makes Vzz more positive, but uneven p orbitals, which aren't counted, often outweigh it.", "Where the asymmetry is near 1, Vzz's sign and axis say little.", "The remaining notes are on the crystal's structure and ground state.", "The magnetic order is undecided, since the lowest states are too close to rank with confidence."]}, "run_times": {"this_property": ["r²SCAN+rVV10 single point with electric field gradients (70 atoms, 75 k-points, spin-polarised): 97 s on 16 vCPUs (AMD EPYC).", "r²SCAN+rVV10 single point (70 atoms, 75 k-points, spin-polarised): 3.1 min on 16 vCPUs (Intel Xeon).", "Together these used 75 vCPU-minutes."]}}